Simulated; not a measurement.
{"property": "core-level binding energies and their shifts (XPS)", "surface": "bare θ-TaN(0001), ending in Ta", "species": "RuO4 (ruthenium tetroxide), after a reaction on the surface. It is split into Ru (bonded to the surface's Ta) and 4 × O (bonded to the surface's Ta). Within the adsorbate 4 Ru–O bonds opened.", "structure_from": "r²SCAN+rVV10 in our DFT code relaxed it, after a search with a learned potential. That search was for the whole adsorbate and met this product on the way, so other products may lie lower, and the barrier to it wasn't calculated. In that functional it lies at -20.39 eV from the clean slab and the free adsorbate.", "series": ["Core levels of the products of the adsorption of compounds of Ru on bare θ-TaN(0001), ending in Ta, changing the ligands"], "slab": "The slab was cut from the bulk crystal, with 7 atomic layers, and Ta outermost on both sides. The lowest 3 are held at the bulk's places. Here its cell has 48 Ta, 36 N, Ru and 4 O in all, on 0.89 nm², which makes 1.12 of the added species per nm². θ-TaN has the structure of WC, and isn't the usual hexagonal phase, ε. Barrier films are mostly cubic or amorphous. The clean face is metastable, as a rearranged form of a slab of 84 atoms lies about 2.9 eV lower in r²SCAN+rVV10.", "definition": "A binding energy is the energy that takes one electron out of that atom's core shell, with the other electrons relaxed and the nuclei held, as in the main line of an X-ray photoelectron spectrum (XPS). It counts from the Fermi level. For a shift from a gas, the clean face's work function is added. A shift is this line less the other, so that a positive one is a higher binding energy. Its initial-state part is the change in the depth of the shell's Kohn–Sham level without a hole, and its final-state part is the rest, which is negative where the hole is better screened. Satellites, multiplets and vibrations are left out.", "method": "Plane-wave PAW DFT in VASP 6.6.1, in r²SCAN, RPBE and PBEsol, all on that one structure, with a cutoff of 450 eV, real-space projectors, Gaussian smearing of 0.15 eV, a shifted 3×3 mesh, and the Coulomb kernel cut off across the vacuum. The PAW files are Ta_pv, N_GW, Ru and O. Each energy is the difference of two self-consistent total energies, with and without the hole (ΔSCF). The hole is spherical and has no spin, and the rest of the core is frozen. The runs have no spin. The electron goes to the Fermi level. Our own classical correction, for a charge and its mirror image with the calculated dipole, takes out the repulsion of the hole's periodic images. Charges are Bader's, from critic2, and count the hole's own. They're only a rough guide to a shift, since a hole makes its atom's basin swell, and the border between two atoms of one element moves easily. So a species' gain of Bader electrons overstates what the hole draws from the slab, most of all where its atom is bonded to the surface. A bond here is a distance within about 0.4 Å of the sum of two covalent radii.", "scale": "The calculation gives only differences, so each functional is made to match one measured line of each element, which no shift depends on: Ru 3d5/2 at 280 eV from the Fermi level in ruthenium (as given by the X-Ray Data Booklet); O 1s at 539.9 eV in H2O gas (as given by Ozaki et al., 2016); Ta 4f7/2 at 21.6 eV from the Fermi level in tantalum (as given by the X-Ray Data Booklet); N 1s at 405.52 eV in NH3 gas (as given by Jana and Herbert, 2023).", "known_errors": "Our lab check was on faces of metals, clean and with atoms or small molecules. r²SCAN missed 19 measured shifts of the substrate's own top atoms by 0.07 eV on average, or 20% of their mean size (RPBE by 0.06 eV and PBEsol by 0.06 eV), and by 0.1 at most, and had the right sign in 15 of the 15 of 0.2 eV or more. It missed 34 binding energies by 0.20 eV on average, or 0.05% (RPBE by 0.26 eV and PBEsol by 0.27 eV), and by 0.7 at most. In a change of those from one species or surface to another it missed by 0.29 eV, or 23% of the changes' mean size. That met our own marks. It had no case like this one, with such a species on this sort of substrate, so these values' errors may be larger. A transition metal's own line in a compound is less sure: r²SCAN missed 6 measured shifts of Ti, Cr, Fe and Co between gases by 0.45 eV on average, or 18% (HSE06 by 0.30 eV). The scale of Ru and Ta is set in a metallic crystal, and carries over to other materials less well. On such scales r²SCAN's binding energies of gases were off from measurements by -0.1 to +0.1 eV for Sn, -1.2 to -0.3 eV for Ti, -1.1 to -0.3 eV for Cr, +0.3 to +0.4 eV for Fe and +0.2 to +0.9 eV for Co (at most 0.3%), and no other element was tested. A distance between such a line and another element's has that error too, and shifts between like compounds should be surer. On the molecules by which we chose the PAW files, r²SCAN's shifts differed on average from those of all-electron PySCF, whose whole core relaxes, by 0.34 eV for Ru (5%; 3 molecules; 0.07 eV in the final-state part alone), 0.03 eV for O (2%; 8 molecules; 0.05 eV in the final-state part alone), 0.19 eV for Ta (6%; 3 molecules; 0.07 eV in the final-state part alone) and 0.04 eV for N (1%; 8 molecules; 0.02 eV in the final-state part alone). In tests on Al, Cu or Ru, a line moved by 0.02 eV on average and 0.07 at most with the holes twice as far apart, at the same coverage (6 holes, in PBEsol); by 0.01 eV on average and 0.02 at most with a finer k-mesh (6 holes, in PBEsol); by 0.04 eV on average and 0.14 at most with a cutoff of 600 eV and exact projectors (6 holes, in r²SCAN). At the top of a tall species the holes' distance moved one by 0.11 eV. No thicker slab of a metal was tested. No shift of a surface species from a free molecule was checked against measurements, and such a one also has the error of the face's vacuum level. The lines are for this coverage, and include the field of the species in the other cells. In three PBEsol tests outside metals, a quarter of the coverage moved a line by 0.14 to 0.37 eV, or 14 to 27% of the species' change to the vacuum level. A line also depends on its structure: bonds 0.02 Å shorter moved one molecule's Hf 4f by 0.22 eV.", "substrate": {"about": "Its own lines are of a hole in a supercell of 128 atoms of the bulk crystal, at the slab's calculated lattice. The scales' crystals have lattices of their own, so even a pure metal's line can differ a little from the one that sets its scale.", "binding_energy_eV": {"Ta 4f7/2": {"r²SCAN": 23.52, "RPBE": 23.37, "PBEsol": 23.3}, "N 1s": {"r²SCAN": 397.9, "RPBE": 398.02, "PBEsol": 398.23}}, "clean_face's_work_function_eV": {"r²SCAN": 5.14, "RPBE": 4.93, "PBEsol": 5.16}, "work_function_with_the_species_in_r²SCAN_eV": 4.63}, "lines": [{"line": "Ru 3d5/2", "atom": "Ru1", "which_is": "Ru, bonded to 3 Ta of the surface", "atoms_like_it_with_itself": 1, "bond_lengths_ang": {"surface Ta": [2.48, 2.48, 2.49]}, "height_over_the_clean_face's_outermost_heavy_atom_ang": 1.8, "binding_energy_eV": {"r²SCAN": 279.2, "RPBE": 279.11, "PBEsol": 279.08}, "shifts": [{"from": "free RuO4's Ru bonded to 4 O", "eV": {"r²SCAN": -11.31, "RPBE": -10.83, "PBEsol": -10.61}, "initial-state_part_in_r²SCAN_eV": -7.14, "final-state_part_in_r²SCAN_eV": -4.17}], "in_r²SCAN": {"bader_charge_without_and_with_the_hole_e": [-0.98, -1.02], "species'_gain_of_bader_electrons_with_the_hole": 1.04, "correction_for_the_hole's_images_already_included_eV": 0.0}}, {"line": "O 1s", "atom": "O2", "which_is": "O, bonded to 3 Ta of the surface", "atoms_like_it_with_itself": 4, "bond_lengths_ang": {"surface Ta": [2.03, 2.06, 2.06]}, "height_over_the_clean_face's_outermost_heavy_atom_ang": 1.2, "binding_energy_eV": {"r²SCAN": 530.46, "RPBE": 530.53, "PBEsol": 530.72}, "shifts": [{"from": "free RuO4's O bonded to Ru", "eV": {"r²SCAN": -3.71, "RPBE": -3.69, "PBEsol": -3.54}, "initial-state_part_in_r²SCAN_eV": -1.23, "final-state_part_in_r²SCAN_eV": -2.48}], "in_r²SCAN": {"bader_charge_without_and_with_the_hole_e": [-1.18, -0.77], "species'_gain_of_bader_electrons_with_the_hole": 0.61, "range_of_the_like_atoms'_initial-state_shifts_from_this_one_eV": [0.0, 0.05], "correction_for_the_hole's_images_already_included_eV": 0.0}}, {"line": "Ta 4f7/2", "atom": "Ta3", "which_is": "surface Ta bonded to 3 N, and to 2 O of the species", "atoms_like_it_with_itself": 3, "bond_lengths_ang": {"N": [2.22, 2.25, 2.26], "species O": [2.06, 2.08]}, "height_over_the_clean_face's_outermost_heavy_atom_ang": 0.0, "binding_energy_eV": {"r²SCAN": 23.3, "RPBE": 23.19, "PBEsol": 23.15}, "shifts": [{"from": "the substrate's own line", "eV": {"r²SCAN": -0.22, "RPBE": -0.18, "PBEsol": -0.15}, "initial-state_part_in_r²SCAN_eV": 0.08, "final-state_part_in_r²SCAN_eV": -0.3}], "in_r²SCAN": {"bader_charge_without_and_with_the_hole_e": [1.55, 0.99], "range_of_the_like_atoms'_initial-state_shifts_from_this_one_eV": [0.0, 0.12], "correction_for_the_hole's_images_already_included_eV": 0.0}}, {"line": "Ta 4f7/2", "atom": "Ta4", "which_is": "surface Ta bonded to 3 N, and to O of the species", "atoms_like_it_with_itself": 6, "bond_lengths_ang": {"N": [2.21, 2.24, 2.26], "species O": [2.03]}, "height_over_the_clean_face's_outermost_heavy_atom_ang": 0.0, "binding_energy_eV": {"r²SCAN": 23.08, "RPBE": 22.98, "PBEsol": 22.95}, "shifts": [{"from": "the substrate's own line", "eV": {"r²SCAN": -0.45, "RPBE": -0.39, "PBEsol": -0.35}, "initial-state_part_in_r²SCAN_eV": -0.07, "final-state_part_in_r²SCAN_eV": -0.38}], "in_r²SCAN": {"bader_charge_without_and_with_the_hole_e": [1.23, 0.63], "range_of_the_like_atoms'_initial-state_shifts_from_this_one_eV": [-0.11, 0.02], "correction_for_the_hole's_images_already_included_eV": 0.0}}, {"line": "Ta 4f7/2", "atom": "Ta5", "which_is": "surface Ta bonded to 3 N, and to Ru of the species", "atoms_like_it_with_itself": 3, "bond_lengths_ang": {"N": [2.23, 2.25, 2.25], "species Ru": [2.49]}, "height_over_the_clean_face's_outermost_heavy_atom_ang": 0.0, "binding_energy_eV": {"r²SCAN": 22.87, "RPBE": 22.77, "PBEsol": 22.75}, "shifts": [{"from": "the substrate's own line", "eV": {"r²SCAN": -0.65, "RPBE": -0.59, "PBEsol": -0.56}, "initial-state_part_in_r²SCAN_eV": -0.28, "final-state_part_in_r²SCAN_eV": -0.37}], "in_r²SCAN": {"bader_charge_without_and_with_the_hole_e": [1.05, 0.39], "correction_for_the_hole's_images_already_included_eV": 0.0}}], "agreement_of_the_functionals": {"shifts_whose_sign_they_agree_on": 5, "shifts_whose_sign_they_disagree_on": 0, "their_mean_span": "0.23 eV, or 7% of the shifts' mean size"}, "clean_face's_top_atoms'_binding_energies_in_r²SCAN_eV": ["Ta bonded to 3 N, 0.0 Å deep: 22.60", "Ta bonded to 6 N, 2.9 Å deep: 23.29"], "structure": {"about": "In Å, with z along the outward normal. The atoms with lines are numbered, and the rest of the species and the slab's nearest atoms follow.", "cell_ang": [[10.15, 0.0, 0.0], [-5.075, 8.79, 0.0], [0.0, 0.0, 21.0]], "atoms": ["Ru1 0.00 0.00 0.00", "O2 -5.87 1.51 -0.59", "Ta3 -4.18 -1.48 -1.78", "Ta4 -6.75 -2.88 -1.79", "Ta5 0.87 1.50 -1.79", "O -3.39 3.01 -0.60", "O -3.39 -2.99 -0.60", "O -5.87 -1.50 -0.60", "Ta -4.21 4.42 -1.78", "Ta -4.22 -4.41 -1.78", "Ta -6.75 2.89 -1.79", "Ta -1.69 -2.97 -1.75", "Ta -1.69 2.97 -1.75", "Ta -4.18 1.49 -1.78", "Ta -6.70 0.01 -1.74", "N -5.90 -1.46 -3.24", "N -3.36 -2.92 -3.24", "N -0.83 1.48 -3.24", "N -8.43 -2.95 -3.27", "N -3.38 0.01 -3.27", "N 1.72 0.00 -3.24", "N 1.72 2.96 -3.27", "N -5.90 -4.40 -3.24", "Ta -1.70 0.01 -1.80", "Ta 0.87 -1.49 -1.79", "N -3.36 2.93 -3.24", "N -5.90 1.47 -3.24", "Ta -6.75 -2.93 -4.66", "Ta 0.87 1.47 -4.66", "Ta -4.21 -1.46 -4.67"]}, "run_times": ["the ground state of a slab in VASP, in PBEsol and then RPBE and then r²SCAN (89 atoms): 1,217 s on 16 vCPUs (AMD EPYC).", "a core hole of a slab in VASP, in PBEsol and then RPBE and then r²SCAN, 5 runs (89 atoms): 1,419 to 2,232 s each on 16 vCPUs (AMD EPYC, Intel Xeon)."]}